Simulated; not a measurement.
{"formula": "La3CuGeSe7", "space_group": "P6_3", "property": "point defect", "of": {"defect": "Cu vacancy"}, "method": {"name": "DD-RSH-CAM supercell at one k-point, with the atoms held where r²SCAN+rVV10 left them after a search in PBEsol, and corrected for its size", "program": "VASP 6.6.1, with our DFT code for the band gap and the permittivities, and pydefect 0.10.1 for the correction"}, "notes": ["Charges from +1 to −1 were calculated, in a supercell of 48 atoms whose images lie 10.7 Å apart. There, at one mean-value k-point, away from Γ, VASP relaxed eight defect structures with PBEsol, and then, with r²SCAN+rVV10, the best at each charge that the defect held. A relaxation stops, often at its first step in the second functional, once it is predicted to gain under 4 meV more in the first or 8 meV in the second, and that gain is counted. One that runs out of steps may have up to 50 meV left. The size correction (after Kumagai and Oba) uses a static permittivity of 15.0 to 16.9 by axis.", "The remaining notes are on the crystal's structure and ground state.", "r²SCAN+rVV10 puts Cu's and Ag's filled d levels too high, so such a compound's gap is typically 0.6 to 1.1 eV too narrow, and can close."], "caution": "Some of these results are doubtful; see the notes after them.", "structure": {"cell": {"a": 10.718, "c": 6.154}, "sites": [["La", "6c", 0.1306, 0.3562, 0], ["Cu", "2a", 0, 0, 0.0274], ["Ge", "2b", "1/3", "2/3", 0.4147], ["Se", "2b", "1/3", "2/3", 0.7924], ["Se", "6c", 0.0926, 0.2524, 0.5165], ["Se", "6c", 0.1006, 0.5797, 0.2644]], "relaxed_in": "r²SCAN+rVV10", "starting_structure": "a measured one from the Crystallography Open Database"}, "values": {"host_band_gap_eV": 2.45, "stable_charges": [1, 0, -1], "further_charges_may_be_stable": true, "transition_levels": [{"charges": "+1/0", "above_valence_band_eV": 0.28, "below_conduction_band_eV": 2.16}, {"charges": "0/-1", "above_valence_band_eV": 0.38, "below_conduction_band_eV": 2.06}]}, "ground_state": {"method": "r²SCAN+rVV10", "program": "our DFT code", "energy_above_hull_meV_per_atom": 0, "magnetic_order": "none"}, "notes_on_the_results": {"notes": ["VASP then ran DD-RSH-CAM on four of the defect's structures and on the perfect cell, with the atoms held. Those are the states that were stable in r²SCAN or might become so, and the hybrid hasn't tested any other charge. The valence-band top is the perfect cell's highest level, moved by r²SCAN's step from its k-point to the true top, and the gap of 2.4 eV is DD-RSH-CAM's by our DFT code. DD-RSH-CAM's share of exact exchange falls from 100% at short range to 12% at long range, which is the inverse of the crystal's electronic permittivity, and is half way between at 0.4 Å. In our tests DD-RSH-CAM gives Cu₂O its measured gap, but makes those of CuCl, CuBr and CuI 0.5 to 0.8 eV too wide.", "As the Fermi level rises through the gap, the defect's charge goes from +1 to 0, then −1. (+1/0) lies 0.28 eV above the valence-band top and 2.16 eV below the conduction-band bottom. (0/−1) lies 0.38 eV above the valence-band top and 2.06 eV below the conduction-band bottom.", "Counting from the valence-band top, the study from r²SCAN+rVV10's energies, in HSE06's gap of 2.1 eV, has (0/−1) at 0.21 eV. That puts (0/−1) 1.94 eV below HSE06's conduction-band bottom. That study's energy at a charge of 0 isn't plain r²SCAN's, whose self-interaction tends to spread a carrier. The trapped hole's energy is taken from its orbital, as calculated in the same structure without that carrier.", "At a charge of −1, its 3 nearest Se (at first 2.37 Å away) move about 0.05 Å outwards. At a charge of 0, with one unpaired electron and 40% of the atoms' spin on one Se, its 3 nearest Se (at first 2.37 Å away) move about 0.05 Å outwards. At a charge of +1, its 3 nearest Se (at first 2.37 Å away) move by up to 0.3 Å outwards and 0.8 Å inwards, and two Se have formed a bond of 2.42 Å.", "Much of the conduction-band bottom lies on La, whose 4f levels r²SCAN+rVV10 misplaces, so the defect's levels are less sure than usual.", "No starting structure put a second hole into the first one's distortion, so a state with two may lie lower than any here, which would deepen its level or add one.", "The charge 0 is stable by only 0.05 eV, which is within this method's error, so it may not be stable at all."], "on_the_method": {"known_error": "This sort of defect wasn't checked systematically, but donors' levels deeper than 0.1 eV were 0.4 eV from measured ones on average, and anion vacancies' 0.2 eV."}}, "run_times": {"this_property": ["Our DFT code, r²SCAN DFPT permittivity and Born charges with their ground state (24 atoms, 45 k-points, further k-points of its own for the field's response): 56 s on 16 vCPUs (AMD EPYC).", "Our DFT code, RPA@r²SCAN dielectric matrix at one q-point with its ground state (24 atoms, 2 k-points, 2,554 empty bands, 100 eV screening cutoff): 6.0 min on 16 vCPUs (Intel Xeon).", "Our DFT code, DD-RSH-CAM single point (24 atoms, 36 k-points): 4.4 min on 32 vCPUs (AMD EPYC).", "Our DFT code, DD-RSH-CAM's screened stand-in single point with band energies (24 atoms, 36 k-points, bands at 4 k-points): 7.6 min on 32 vCPUs (AMD EPYC).", "Our DFT code, r²SCAN single point (24 atoms, 36 k-points): 44 s on 4 vCPUs (AMD EPYC).", "Our DFT code, r²SCAN single point (24 atoms, 96 k-points): 24 s on 16 vCPUs (AMD EPYC).", "Our DFT code, r²SCAN single point with band energies, 2 runs (24 atoms, 36 k-points): 26 s (bands at 18 k-points) and 40 s (bands at 38 k-points) on 16 vCPUs (AMD EPYC).", "Our DFT code, HSE06 single point with band energies (24 atoms, 36 k-points, bands at 4 k-points): 9.7 min on 32 vCPUs (AMD EPYC).", "Our DFT code, r²SCAN single point with band energies (24 atoms, 45 k-points, bands at 4 k-points): 46 s on 4 vCPUs (AMD EPYC).", "Our DFT code, r²SCAN DFPT Γ-point phonons, permittivity and Born charges with their ground state (24 atoms, 45 k-points, further k-points of its own for the field's response): 3.2 min on 16 vCPUs (AMD EPYC).", "pydefect, finite-size charge corrections, 16 runs: 2 to 3 s each on 4 vCPUs, summing to 38 s.", "Its runs, timed or not, include those on the perfect crystal, and the semilocal search for the defect's structures."]}}